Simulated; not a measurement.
{"conductor": "NiSi (MnP type)", "space_group": "Pnma", "grain_boundary": "asymmetric 104° boundary (2 -3 5)/(-1 0 -1)", "guest": "O", "series": ["One O atom in each repeat of the asymmetric 104° boundary (2 -3 5)/(-1 0 -1) of NiSi (MnP type)"], "method_of_the_energies": "Plane-wave PAW DFT in our DFT code, at 0 K, without vibrations or spin–orbit coupling. The periodic cell has 322 atoms, and two boundaries about 15 Å apart, which an inversion makes alike. r²SCAN relaxed its atoms (to 0.015 eV/Å, on a coarser mesh, and without the program's test for saddles) and its third vector. The energies are single points on a mesh of 16 k-points in the whole zone, in a single layer along the normal, with a Gaussian smearing of 0.15 eV extrapolated to none, and with the search for lower electronic states on. Those in PBEsol and RPBE are on r²SCAN's structures, scaled evenly to each method's own bulk volume. The plane waves fade out smoothly around 540 eV in r²SCAN, 510 eV in PBEsol and 510 eV in RPBE. The segregation energy is the cost of moving the guest to the boundary from the perfect crystal, so a negative one favours the boundary. In the perfect crystal the guest is taken as an added atom, and has the lowest of 4 forms that r²SCAN relaxed, in holes that a learned potential proposed, or from starts based on forms that our separate searches had found in other cells. That cell is fixed, and has 144 sites and 74 k-points. Any of the host's formula units that are gained or lost count at the bulk's energy. The clean boundary has the same cutoffs and k-points.", "method_of_the_resistance": "Landauer transmission at zero bias between two semi-infinite perfect crystals, from plane-wave PAW DFT in our DFT code, in r²SCAN, PBEsol and LAK (the meta-GGA of Lebeda, Aschebrock and Kümmel), all on one structure. The junction's potential comes from a slab of 482 atoms, with about 15 Å or more of each crystal, k-points that span 38 Å or more, a Gaussian smearing of 0.1 eV and no search for lower electronic states. Each crystal's potential comes from a bulk run of its own. The plane waves fade out smoothly around 540 eV in r²SCAN, 510 eV in PBEsol and 570 eV in LAK. The conductance per area, G, is averaged over the electrons' energies at 300 K, with the atoms at rest, and is summed over 38 inequivalent k-points in r²SCAN, on a fixed mesh of 12×6. With G₁ and G₂ the perfect crystals' ballistic conductances, the specific resistance is 1/G − (1/G₁ + 1/G₂)/2, a formula that takes the arriving electrons' directions to be randomised. 1 fΩ m² is 10⁻¹⁵ Ω m². The junction is one boundary of the periodic cell, cut midway to the next on each side, and not relaxed again. The program's second, refined self-consistent run was left out.", "structure_found_by": "The clean boundary is the lowest that r²SCAN relaxed after a search on learned potentials. The learned potential PET-MAD relaxed one O atom in each of 259 of the boundary's holes, which gave 156 unlike sites that lie within 4 Å of its plane and beside a disturbed atom. This series takes that potential's three lowest, and others spread evenly over its ranks. This one was number 2 from the lowest, and r²SCAN relaxed it, with no annealing. The guests repeat with the cell.", "tests": "For three lone O and C atoms at such boundaries in Ru and Cu, finer meshes at the boundary changed the segregation energy by at most 0.025 eV (2.5%). A finer sum over k-points, with 15 Å of each crystal in place of 11, changed the added resistance by at most 3% of itself. Thicker grains weren't tested with a guest. Without one, grains about 1.7 times as thick changed the resistance by 7% in MoSi2, by 4% in Cu and by under 2% in seven other conductors. On 15 ordered grain boundaries in 11 conductors, 25 Å of each crystal in the slab changed the resistance by at most 0.5%. As a second code, SIESTA with TBtrans repeated 21 of our smaller general boundaries and faults in PBEsol, on the same structures and by the same formula. Of those, 9 had guests, and all were drawn at random. Our DFT code's whole resistance differed from SIESTA's by a median 0.9%, and by at most 19%.", "lab_check": "We found no usable measurement of what a known amount of an impurity adds to a boundary's resistance. On elemental metals' clean boundaries this method missed its lab check, as in earlier studies, since real polycrystals resisted up to several times as much. These energies haven't been compared with measurements.", "geometry": {"chosen": "At random, from the boundaries with unlike planes on the two sides that fit a small periodic cell, are turned by over 15° and lie over 10° from a symmetric one. It stands for a general boundary, but isn't a draw from a real film's.", "lower grain": {"plane": "(2 -3 5)", "along_x": "[1 -1 -1]"}, "upper grain": {"plane": "(-1 0 -1)", "along_x": "[1 -1 -1]"}, "disorientation_deg": 104, "that_smallest_equivalent_rotation's_axis_from_the_boundary's_normal_deg": 90, "largest_strain_of_either_grain_in_the_plane_percent": 0.02, "r²SCAN_lattice_constants_A": [5.111, 3.345, 5.569]}, "doubts": ["Some of these results are doubtful; see the notes after them."], "guests_per_nm2": 0.79, "segregation_energy_eV": {"r²SCAN": -2.68, "PBEsol": -2.45, "RPBE": -2.49}, "resistance": {"r²SCAN": {"specific_resistance_fOhm_m2": 2.15, "conductance_per_fOhm_m2": 0.262, "perfect_crystal's_ballistic_conductance_per_fOhm_m2": {"lower grain": 0.578, "upper grain": 0.624}, "percent_of_channels_reflected": {"lower grain": 54.6, "upper grain": 58.0}, "percent_that_must_reflect_for_want_of_a_channel_at_the_same_wavevector_of_this_cell": {"lower grain": 2.0, "upper grain": 9.0}, "change_in_the_resistance_on_every_other_k_point_percent": -1.6}, "PBEsol": {"specific_resistance_fOhm_m2": 2.06, "conductance_per_fOhm_m2": 0.2699, "perfect_crystal's_ballistic_conductance_per_fOhm_m2": {"lower grain": 0.584, "upper grain": 0.632}, "percent_of_channels_reflected": {"lower grain": 53.8, "upper grain": 57.3}, "percent_that_must_reflect_for_want_of_a_channel_at_the_same_wavevector_of_this_cell": {"lower grain": 2.0, "upper grain": 10.0}, "change_in_the_resistance_on_every_other_k_point_percent": -0.7}, "LAK": {"specific_resistance_fOhm_m2": 2.22, "conductance_per_fOhm_m2": 0.2562, "perfect_crystal's_ballistic_conductance_per_fOhm_m2": {"lower grain": 0.574, "upper grain": 0.617}, "percent_of_channels_reflected": {"lower grain": 55.4, "upper grain": 58.5}, "percent_that_must_reflect_for_want_of_a_channel_at_the_same_wavevector_of_this_cell": {"lower grain": 2.0, "upper grain": 9.0}, "change_in_the_resistance_on_every_other_k_point_percent": -1.3}}, "its_range_across_methods_as_percent_of_their_mean": 7.7, "resistivity_that_one_such_boundary_across_a_line_every_10_nm_would_add_uOhm_cm": {"r²SCAN": 21.5, "PBEsol": 20.6, "LAK": 22.2}, "the_clean_boundary": {"r²SCAN_energy_J_m2": 0.93, "specific_resistance_fOhm_m2": {"r²SCAN": 1.94, "PBEsol": 1.85, "LAK": 2.01}}, "added_resistance": {"fOhm_m2": {"r²SCAN": 0.21, "PBEsol": 0.21, "LAK": 0.21}, "as_percent_of_the_clean": {"r²SCAN": 10.9, "PBEsol": 11.3, "LAK": 10.6}, "agreement": "Every method has the resistance rise.", "fOhm_m2_on_every_other_k_point": {"r²SCAN": 0.21, "PBEsol": 0.2, "LAK": 0.21}}, "the_boundary": {"about": "In r²SCAN, against the perfect crystal with as many atoms. An atom is disturbed if its dozen or so nearest neighbours lie, as a root mean square, over 0.23 Å from their places on either side, where one of the wrong element counts as missing. Those counts, the distances and the holes are of the host's atoms alone. A guest's neighbours reach to 1.25 times its shortest bond to another element, allowing for the atoms' sizes.", "guests": [{"height_over_the_boundary's_plane_A": -0.7, "neighbours_A": [["Si", 1.62], ["Si", 1.63]], "Voronoi_volume_A3": 13.4}], "the_guest_in_the_bulk": {"sort": "an added atom, 1.2 Å from a site of Ni, which leaves 1 Ni over 1 Å from any site", "neighbours_A": [["Si", 1.73], ["Si", 1.81], ["Si", 1.81]], "Voronoi_volume_A3": 10.6}, "farthest_that_a_host_atom_moved_A": 0.41, "with_the_guests": {"repeat's_area_A2": 126.4, "excess_volume_A3_per_A2": 0.26, "disturbed_atoms_per_nm2": 50.6, "thickness_of_their_layer_A": 7.6, "change_in_pairs_within_2.52_A_per_nm2": {"Si–Si": 0.8, "Si–Ni": -15.8, "Ni–Ni": 7.9}, "shortest_distances_A": {"Si–Si": {"here": 2.31, "in_the_bulk": 2.65}, "Si–Ni": {"here": 2.2, "in_the_bulk": 2.26}, "Ni–Ni": {"here": 2.44, "in_the_bulk": 2.64}}, "roomiest_hole's_distance_to_its_atoms_A": {"here": 2.22, "in_the_bulk": 1.93}}, "clean": {"repeat's_area_A2": 126.4, "excess_volume_A3_per_A2": 0.2, "disturbed_atoms_per_nm2": 48.3, "thickness_of_their_layer_A": 6.7, "change_in_pairs_within_2.52_A_per_nm2": {"Si–Si": 1.6, "Si–Ni": -14.2, "Ni–Ni": 7.9}, "shortest_distances_A": {"Si–Si": {"here": 2.36, "in_the_bulk": 2.65}, "Si–Ni": {"here": 2.2, "in_the_bulk": 2.26}, "Ni–Ni": {"here": 2.42, "in_the_bulk": 2.64}}, "roomiest_hole's_distance_to_its_atoms_A": {"here": 2.14, "in_the_bulk": 1.93}}}, "structure": {"repeat_in_the_plane_A": [[8.2657, 0.0, 0.0], [-1.4951, 15.2944, 0.0]], "lower_crystal": {"fills_the_heights_below_A": -0.118, "vectors_A": [[8.2657, 0.0, 0.0], [-1.4951, 15.2944, 0.0], [-1.8056, -5.7854, 0.753]], "atoms_A": [["Ni", 1.234, 1.689, 2.041], ["Ni", 3.964, 3.693, -0.242], ["Ni", 5.085, 5.758, 0.972], ["Ni", 2.355, 3.754, 3.254], ["Si", 4.046, 1.32, 0.018], ["Si", 1.943, 3.712, 0.986], ["Si", 2.272, 6.127, 2.994], ["Si", 4.376, 3.735, 2.026]]}, "atoms_between_A": [["Si", 3.987, 1.339, -0.047], ["Si", 2.784, 13.956, 0.047], ["Si", 3.815, 9.481, 0.321], ["Ni", 6.952, 11.55, 0.362], ["Ni", 2.876, 11.59, 0.408], ["Si", 1.228, -0.011, 0.497], ["Ni", 0.708, 13.196, 0.644], ["Ni", 4.886, 13.261, 0.681], ["Si", 1.876, 3.715, 0.812], ["Si", 0.897, 8.211, 0.818], ["Ni", 5.034, 5.788, 0.853], ["Ni", 0.94, 5.829, 0.893], ["Si", 0.816, 10.83, 0.916], ["Ni", 7.11, 7.427, 1.26], ["Ni", 3.016, 7.479, 1.273], ["Si", 7.324, 2.399, 1.351], ["Si", 7.142, 5.045, 1.375], ["Si", 6.223, 9.556, 1.4], ["Ni", 1.778, 15.256, 1.705], ["Ni", 7.455, 0.038, 1.739], ["Si", 4.289, 3.745, 1.853], ["Si", 6.944, 13.242, 1.877], ["Ni", 5.272, 1.641, 1.884], ["Ni", 1.186, 1.71, 1.918], ["Si", 3.894, 14.583, 2.368], ["Si", 4.117, 11.942, 2.426], ["Si", 5.1, 7.445, 2.448], ["Ni", 0.016, 9.504, 2.615], ["Ni", 4.207, 9.559, 2.619], ["Si", 1.12, 13.278, 2.923], ["Si", 2.145, 6.176, 2.939], ["Ni", 2.057, 11.164, 2.952], ["Ni", 6.229, 11.216, 2.96], ["Ni", 6.33, 3.715, 3.053], ["Ni", 2.251, 3.799, 3.064], ["Si", 3.227, 1.694, 3.078], ["Si", 2.161, 8.811, 3.136], ["Ni", 4.282, 5.441, 3.362], ["Ni", 0.092, 5.378, 3.401], ["Si", 7.495, 7.515, 3.581], ["Si", 0.191, 3.006, 3.613], ["Si", 0.462, 0.338, 3.675], ["Ni", -0.911, 13.305, 4.14], ["Si", 5.681, 1.678, 4.144], ["Ni", 3.155, 13.249, 4.155], ["Si", 0.021, 11.182, 4.156], ["Ni", 5.15, 14.886, 4.324], ["Ni", 1.067, 14.962, 4.451], ["Si", 6.288, 5.369, 4.573], ["Si", 5.432, 9.93, 4.707], ["Ni", 5.487, 7.546, 4.723], ["Si", 5.294, 12.552, 4.736], ["Ni", 1.301, 7.482, 4.743], ["Si", 3.476, 4.101, 5.071], ["Si", 3.411, 6.745, 5.13], ["Ni", -0.741, 9.147, 5.232], ["Ni", 3.65, 1.79, 5.247], ["Ni", 3.386, 9.102, 5.267], ["Si", 2.416, 11.238, 5.281], ["Ni", 7.73, 1.666, 5.306], ["Ni", 1.37, 3.416, 5.601], ["Si", 3.135, 14.97, 5.688], ["Ni", 5.579, 3.326, 5.694], ["Si", 0.326, 5.433, 5.7], ["Si", 1.596, 1.189, 5.901], ["Si", 0.458, 13.493, 6.129], ["Ni", 4.474, 11.19, 6.422], ["Ni", 0.335, 11.232, 6.426], ["Si", 1.39, 9.162, 6.48], ["Si", 5.692, 15.11, 6.589], ["Ni", 6.592, 12.906, 6.658], ["Ni", 2.437, 5.407, 6.699], ["Ni", 6.542, 5.416, 6.808], ["Ni", 2.555, 12.906, 6.886], ["Si", 6.75, 7.761, 6.888], ["Si", 7.586, 3.237, 6.904], ["Ni", 4.614, 7.057, 7.052], ["Si", 6.535, 10.409, 7.092], ["Ni", 0.678, 7.122, 7.138], ["Si", 4.577, 1.881, 7.31], ["Si", 4.46, 4.481, 7.401], ["O", 1.71, 0.978, 7.512], ["Si", 4.06, 9.271, 7.78], ["Ni", 3.767, 15.059, 7.87], ["Si", 4.682, 12.814, 8.025], ["Si", 1.756, 3.684, 8.104], ["Si", 2.848, 6.837, 8.364], ["Si", 1.182, 11.019, 8.51], ["Si", -0.089, 15.105, 8.592], ["Ni", 6.072, 14.371, 8.766], ["Ni", -0.901, 11.707, 8.843], ["Ni", 3.344, 11.265, 8.863], ["Ni", 6.102, 8.804, 8.867], ["Ni", 2.023, 8.914, 8.868], ["Si", 1.959, 14.086, 8.881], ["Si", 7.123, 4.93, 8.947], ["Ni", 3.707, 2.98, 9.039], ["Si", 6.486, 1.308, 9.041], ["Si", -0.062, 7.899, 9.057], ["Ni", -0.242, 2.923, 9.082], ["Ni", 0.981, 5.694, 9.154], ["Ni", 5.053, 5.728, 9.17], ["Ni", 4.492, 0.618, 10.191], ["Ni", 5.358, 12.544, 10.321], ["Ni", 1.3, 12.472, 10.329], ["Ni", 0.129, 9.764, 10.361], ["Ni", 0.266, 0.607, 10.404], ["Ni", 4.193, 9.538, 10.405], ["Ni", 5.854, 3.581, 10.445], ["Si", -0.782, 13.436, 10.462], ["Si", 2.399, 1.509, 10.462], ["Ni", 1.679, 3.675, 10.5], ["Si", 6.267, 10.492, 10.507], ["Ni", 7.128, 6.612, 10.539], ["Ni", 2.955, 6.704, 10.579], ["Si", 5.087, 7.499, 10.656], ["Si", 3.784, 4.558, 10.695], ["Si", 4.935, 14.835, 10.91], ["Si", 3.367, 11.69, 11.102], ["Si", 2.122, 8.802, 11.193], ["Si", 7.858, 2.696, 11.309], ["Si", 0.899, 5.761, 11.356], ["Si", 2.378, 14.107, 11.621], ["Si", 5.34, 1.907, 11.856], ["Si", -0.209, 8.078, 12.006], ["Si", 6.732, 4.948, 12.029], ["Si", 1.053, 11.018, 12.031], ["Si", 1.136, 0.087, 12.457], ["Si", 6.397, 12.271, 12.461], ["Si", 5.142, 9.242, 12.558], ["Si", 2.554, 3.147, 12.575], ["Ni", 3.267, 0.941, 12.584], ["Ni", 0.276, 13.201, 12.587], ["Ni", 4.354, 13.244, 12.592], ["Si", 3.897, 6.248, 12.674], ["Ni", 7.31, 0.928, 12.691], ["Ni", 7.245, 10.135, 12.723], ["Ni", 4.664, 4.061, 12.779], ["Ni", 3.091, 10.128, 12.808], ["Ni", 6.013, 7.13, 12.816], ["Ni", 1.823, 7.201, 12.863], ["Ni", 0.502, 4.093, 12.867], ["Ni", 2.387, 14.113, 13.997], ["Ni", 6.569, 14.07, 14.014], ["Ni", 1.193, 1.861, 14.069], ["Ni", 5.275, 1.877, 14.113], ["Ni", 5.246, 11.015, 14.133], ["Ni", 2.596, 4.986, 14.191], ["Si", 4.508, 14.989, 14.216], ["Ni", 3.959, 8.025, 14.235], ["Ni", 1.07, 11.038, 14.253], ["Si", 3.186, 11.965, 14.257], ["Ni", 6.676, 4.981, 14.263], ["Si", 7.392, 2.77, 14.276], ["Ni", -0.228, 8.05, 14.286], ["Si", 0.534, 5.888, 14.419], ["Si", 1.904, 8.911, 14.492], ["Si", 0.335, 13.2, 14.848], ["Si", 3.202, 0.953, 14.858], ["Si", -0.992, 10.159, 15.005], ["Si", 4.604, 4.051, 15.022], ["Si", 5.981, 7.127, 15.073]], "upper_crystal": {"fills_the_heights_above_A": 15.323, "vectors_A": [[-1.3541, -3.0589, 0.0], [6.9116, -3.0589, 0.0], [-3.16, 1.3985, 3.7652]], "atoms_A": [["Ni", -1.413, 17.666, 16.466], ["Ni", 1.317, 14.628, 16.524], ["Ni", 2.439, 14.132, 14.181], ["Ni", -0.291, 17.169, 14.123], ["Si", 1.4, 16.421, 18.101], ["Si", -0.703, 15.523, 15.683], ["Si", -0.374, 15.377, 12.545], ["Si", 1.729, 16.275, 14.964]]}}, "notes_on_the_results": {"doubts": ["Atoms in the middle between the two boundaries lie up to 0.2 Å from the crystal's sites, so the junction is strained where it meets the perfect crystals, and a longer cell may give other values.", "In r²SCAN, PBEsol and LAK: a crystal's potential in the slab strays from its bulk's by over 0.15 eV somewhere, so the slab may be too short."]}, "run_times": ["relaxations of the guest in the boundary's holes, on the learned potential PET-MAD (322 atoms): 2,312 s on 32 vCPUs (AMD EPYC).", "r²SCAN relaxation of the boundary with its guest, in our DFT code (322 atoms): 372 s on 16 vCPUs (AMD EPYC).", "r²SCAN single points of the grains' perfect crystals, in our DFT code (8 atoms): 9 s on one H200.", "r²SCAN relaxation of the clean boundary, in our DFT code (320 atoms): 12 s on one H200.", "relaxations of the guest in the perfect crystal's holes, on the learned potential PET-MAD (145 atoms): 214 s on 32 vCPUs (AMD EPYC).", "r²SCAN relaxation of the guest in the perfect crystal, in our DFT code, 3 runs (145 atoms): 10 to 13 s each on one H200.", "r²SCAN relaxation of the guest in the perfect crystal, in our DFT code (145 atoms): 12 s on one H100.", "r²SCAN single point of the perfect supercell, in our DFT code, 2 runs (144 atoms): 12 to 39 s each on one H200.", "r²SCAN single point of the guest in the perfect crystal, in our DFT code (145 atoms): 78 s on one H200.", "r²SCAN single point of the guest in the perfect crystal, in our DFT code, 3 runs (145 atoms): 72 to 86 s each on one H100.", "PBEsol relaxation of the bulk, in our DFT code (8 atoms): 23 s on 16 vCPUs (AMD EPYC).", "PBEsol single point of the guest in the perfect crystal, in our DFT code (145 atoms): 44 s on one H100.", "PBEsol single point of the perfect supercell, in our DFT code (144 atoms): 33 s on one H200.", "RPBE relaxation of the bulk, in our DFT code (8 atoms): 23 s on 16 vCPUs (AMD EPYC).", "RPBE single point of the guest in the perfect crystal, in our DFT code (145 atoms): 45 s on one H100.", "RPBE single point of the perfect supercell, in our DFT code (144 atoms): 41 s on one H200.", "r²SCAN single point of the bicrystal with its guests, in our DFT code (322 atoms): 1,705 s on 32 vCPUs (AMD EPYC).", "r²SCAN single points of the grains' perfect crystals, in our DFT code (8 atoms): 22 s on one H100.", "PBEsol single point of the bicrystal with its guests, in our DFT code (322 atoms): 1,559 s on 32 vCPUs (Intel Xeon).", "PBEsol single points of the grains' perfect crystals, in our DFT code (8 atoms): 15 s on one H100.", "RPBE single point of the bicrystal with its guests, in our DFT code (322 atoms): 869 s on 32 vCPUs (Intel Xeon).", "RPBE single points of the grains' perfect crystals, in our DFT code (8 atoms): 19 s on one H100.", "r²SCAN single point of the bicrystal, in our DFT code (320 atoms): 73 s on one H100.", "PBEsol single point of the bicrystal, in our DFT code (320 atoms): 36 s on one H100.", "RPBE single point of the bicrystal, in our DFT code (320 atoms): 36 s on one H100.", "r²SCAN transmission in our DFT code, 2 runs (481 to 482 atoms): 267 to 273 s each on one H100.", "PBEsol transmission in our DFT code, 2 runs (481 to 482 atoms): 293 s each on one H100.", "LAK transmission in our DFT code, 2 runs (481 to 482 atoms): 511 to 515 s each on one H100.", "r²SCAN relaxation of the boundary with its guests taken out again, in our DFT code (320 atoms): 255 s on 16 vCPUs (AMD EPYC)."]}